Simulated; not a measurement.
{"formula": "BaPt4Ga2", "space_group": "P4_2/mnm", "property": "relaxed structure and formation energy", "method": {"name": "r²SCAN", "program": "our DFT code", "known_error": "On alloys and other crystals with few anions or none in our tests, it missed measured formation enthalpies by 0.05 eV per atom and volumes by 1.5% on average. Its competing phases and elements may have used any of our builds. Put on one zero, their energies agreed within 0.13 meV per atom in nine of ten, but about one magnetic run in fifty ended in another state."}, "notes": ["A learned potential took the relaxation's first steps, and DFT finished it. No distortion of lower symmetry was looked for, except any that an order of spins or orbitals brings, so the crystal may be unstable against one.", "The values with spin–orbit coupling rest on a further run, with no atom moved. All the others leave it out. In our tests on six compounds, our DFT code and VASP differed by 0.01 eV per atom on average in the coupling's effect on the formation energy.", "The hull is built from a list of measured and predicted phases of these elements, in the same method. Most of those were relaxed by a learned potential and then loosely by DFT, which in a few left the potential's cell as it was.", "In our tests the cohesive energies of 22 transition metals missed by 0.4 eV per atom on average, and a compound carries its elements' errors in proportion.", "The states at the Fermi level are averaged over about 0.1 eV.", "The formation energy is relative to bcc Ba, fcc Pt and α-Ga.", "Our list of phases has no other structure of this formula, so none was compared."], "structure": {"cell": {"a": 8.001, "c": 4.023}, "sites": [["Ba", "2a", 0, 0, 0], ["Pt", "8i", 0.1582, 0.5853, 0], ["Ga", "4f", 0.2727, 0.2727, 0]], "relaxed_in": "r²SCAN", "before_relaxation": {"source": "a guess, made by putting other elements into a known structure and scaling its cell", "space_group": "P4_2/mnm", "cell": {"a": 8.037, "c": 4.113}, "sites": [["Ba", "2a", 0, 0, 0], ["Pt", "8i", 0.1658, 0.5813, 0], ["Ga", "4f", 0.2757, 0.2757, 0]]}}, "values": {"formation_energy_eV_per_atom": -0.727, "energy_above_hull_meV_per_atom": 96, "cohesive_energy_eV_per_atom": 5.07, "band_gap_eV": 0.0, "states_at_fermi_level_per_eV_per_atom": 0.47, "unenhanced_sommerfeld_coefficient_mJ_per_K2_per_mol_of_atoms": 1.12, "density_g_per_cm3": 13.63, "volume_Å3_per_atom": 18.4, "magnetic_order": "none", "formation_energy_with_spin_orbit_eV_per_atom": -0.694, "band_gap_with_spin_orbit_eV": 0.0, "states_at_fermi_level_with_spin_orbit_per_eV_per_atom": 0.48, "dimensions_of_bonding": 3, "is_polar": false, "nearest_neighbours_Å": {"Pt–Ga": 2.57, "Ba–Ga": 3.09}, "neighbours": {"Ba": "6 Ga (2 at 3.09 and 4 at 3.27 Å) and 12 Pt (8 at 3.46 and 4 at 3.55 Å)", "Pt": "3 Ga (2 at 2.57 and 1 at 2.66 Å), 6 Pt (4 at 2.86, 1 at 2.88 and 1 at 2.90 Å) and 3 Ba (2 at 3.46 and 1 at 3.55 Å)", "Ga": "6 Pt (4 at 2.57 and 2 at 2.66 Å) and 3 Ba (1 at 3.09 and 2 at 3.27 Å)"}, "lowest_mixture_of_other_formulas": [{"formula": "Ba3Pt11Ga4", "space_group": "C2/m", "share_of_atoms": 0.643, "formation_energy_eV_per_atom": -0.824, "structure_is_from": "our own calculations"}, {"formula": "BaPt3Ga2", "space_group": "P6/mmm", "share_of_atoms": 0.214, "formation_energy_eV_per_atom": -0.895, "structure_is_from": "OQMD"}, {"formula": "PtGa", "space_group": "P6_3/mmc", "share_of_atoms": 0.143, "formation_energy_eV_per_atom": -0.708, "structure_is_from": "Alexandria"}], "energy_above_that_mixture_meV_per_atom": 96}, "notes_on_the_results": {"notes": ["No lower state came from starting with parallel spins."]}, "run_times": {"relaxation_and_ground_state": ["The learned potential PET-MAD, first guess at the structure, which DFT may not use (14 atoms): 31 s on 4 vCPUs (AMD EPYC).", "Our DFT code, r²SCAN single point, 5 runs (14 atoms): from 12 s (32 k-points, spin-polarised) to 45 s (350 k-points) on 4 vCPUs, summing to 1.8 min.", "Our DFT code, r²SCAN relaxation, 2 runs (14 atoms): 7 s (160 k-points, 6 steps) and 19 s (350 k-points, 4 steps) on 16 vCPUs.", "Our DFT code, r²SCAN single point with band energies (14 atoms, 180 k-points, bands at 108 k-points): 32 s on 16 vCPUs (Intel Xeon).", "Our DFT code, r²SCAN single point with density of states (14 atoms, 108 k-points, 864-point k-mesh for the density of states): 17 s on 16 vCPUs (Intel Xeon).", "Our DFT code, r²SCAN+SOC single point with density of states (14 atoms, 108 k-points, 864-point k-mesh for the density of states): 56 s on 16 vCPUs (Intel Xeon).", "Together these used 44 vCPU-minutes."]}}